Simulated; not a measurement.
{"formula": "La2Zn7Al", "space_group": "P-4m2", "property": "orbital make-up of the electronic states", "method": {"name": "r²SCAN, with Löwdin's projections of the states", "program": "our DFT code", "known_error": "In our tests on 61 crystals, our DFT code and VASP agreed within 0.05 eV on a centre and 1 point on a share nine times in ten, but another choice of orbitals often changes a share by 10 to 60% of itself, and typically moves a centre by 0.1 eV, or by 0.3 for an early metal's d and 0.7 for a metal's p."}, "notes": ["Our DFT code projects the states on free atoms' orbitals, made orthogonal by Löwdin's method, and our own script averages over energy, so counts and shares are approximate.", "A shell's centre is the mean energy of the middle 80% of its filled states, over all its element's atoms, and its marks are the means around their 10% and 90% points. Its count includes its share of the bonds, so a formally empty shell has one too.", "In our tests against measurement (in arXiv:1505.05245 and arXiv:2007.11150), r²SCAN put the d states of Zn and Cd 1.6 to 3.2 eV too high.", "Energies are from the Fermi level, and states are counted down to −12 eV, or −17 for La 5d, Zn 3d and Al 3p. A shell may have gaps between its marks, so its centre is a mean and needn't be a level. Weight in a distant band can pull a mark far out, and the centre too.", "Densities of states are of both spins, and are converged to about 5%, except beside narrow peaks and in dips. Those at the Fermi level are averaged over about 0.1 eV, so beside a steep edge they take in its tail.", "The rest of the states lies in shells that aren't named, such as most elements' outer s, or in no orbital, as between the atoms. Most metals' empty p shells aren't projected on, so their neighbours' counts and shares take in part of that weight.", "The d shell of La is wide enough to take in part of the neighbours' states, so its weight in the filled states and at the Fermi level can be too high.", "The f shell of La is empty in the free atom, so its count is mixed in from other states, and its weight in the filled states and at the Fermi level depends much on the projection."], "values": {"filled_shells": {"La 5d": {"electrons_per_atom": 2.8, "centre_eV": -1.82, "lower_mark_eV": -6.0, "upper_mark_eV": -0.2}, "La 4f": {"electrons_per_atom": 0.2, "centre_eV": -1.39, "lower_mark_eV": -5.0, "upper_mark_eV": -0.2}, "Zn 3d": {"electrons_per_atom": 10.0, "centre_eV": -7.26, "lower_mark_eV": -7.7, "upper_mark_eV": -6.7}, "Al 3p": {"electrons_per_atom": 3.1, "centre_eV": -2.47, "lower_mark_eV": -6.6, "upper_mark_eV": -0.5}}, "states_at_the_fermi_level_per_eV_per_atom": 0.56, "mean_states_per_eV_per_atom_in_ranges_from_the_fermi_level": {"−1.5 to 0 eV": 0.55, "−0.3 to 0 eV": 0.68, "0 to 0.3 eV": 0.46, "0 to 1.5 eV": 0.33}, "shares_at_the_fermi_level_percent": {"La 5d": 52, "Al 3p": 7, "La 4f": 3, "Zn 3d": 2, "the rest": 36}, "states_at_the_fermi_level_per_eV_per_atom_of_its_element": {"La 5d": 1.46, "La 4f": 0.096, "Zn 3d": 0.013, "Al 3p": 0.39}}, "structure": {"cell": {"a": 4.309, "c": 10.492}, "sites": [["La", "2g", 0, 0.5, 0.2462], ["Zn", "1a", 0, 0, 0], ["Zn", "1b", 0.5, 0.5, 0], ["Zn", "1c", 0.5, 0.5, 0.5], ["Zn", "2g", 0, 0.5, 0.6342], ["Zn", "2g", 0, 0.5, 0.8717], ["Al", "1d", 0, 0, 0.5]], "relaxed_in": "r²SCAN", "starting_structure": "a calculated one from the Alexandria database"}, "ground_state": {"method": "r²SCAN", "program": "our DFT code", "energy_above_hull_meV_per_atom": 5, "magnetic_order": "none"}, "notes_on_the_results": {"notes": ["Within 1.5 eV of the Fermi level the density of states, per eV and atom and averaged over about 0.1 eV, is highest (0.74) at −0.50 eV. It stays above half of that from −1.28 to +0.33 eV. Within 1.5 eV of the Fermi level it is lowest (0.23) at +1.00 eV."]}, "run_times": {"this_property": ["Our DFT code, r²SCAN single point with density of states (10 atoms, 256 k-points, 1,575-point k-mesh for the density of states): 34 s on 16 vCPUs (AMD EPYC)."]}}